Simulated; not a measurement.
{"formula": "Y5Si2Se2", "space_group": "Cmce", "property": "magnetic ground state among collinear orders", "method": {"name": "r²SCAN", "program": "dft", "known_error": "On metals with no moment on V to Ni or in an f shell in our tests, it told rightly whether a magnet has a net moment or is an antiferromagnet in 4 of 7, gave moments to 7 of 18 that have no magnetic order, and made weak magnets' moments several times too large. Its competing phases and elements may have used any of our builds. Put on one zero, their energies agreed within 0.13 meV per atom in nine of ten, but about one magnetic run in fifty ended in another state."}, "notes": ["The moments are spins alone, and a site's is that within a sphere whose radius is about 0.4 of its atom's shortest bond.", "A label such as Y1 counts that element's sites, in the structure's order."], "caution": "Some of these results are doubtful; see the notes after them.", "structure": {"cell": {"a": 14.573, "b": 7.613, "c": 7.619}, "sites": [["Y", "4a", 0, 0, 0], ["Y", "16g", 0.1321, 0.1678, 0.3338], ["Si", "8f", 0, 0.127, 0.6265], ["Se", "8d", 0.2023, 0, 0]], "relaxed_in": "r²SCAN", "starting_structure": "a calculated one from the Alexandria database"}, "values": {"magnetic_order": "ferromagnetic", "kind_of_order_is_decided_in_this_method": false, "net_moment_μB_per_formula_unit": 1.9, "magnetisation_T": 0.1, "site_moments_μB": {"Y1": 0.26, "Y2": 0.15}, "spin_polarisation_at_fermi_level_percent": -12, "list_of_orders": [{"order": "parallel spins", "energy_meV_per_magnetic_atom": 0}, {"order": "spins opposed in half of the Y1–Y1 pairs at 5.39 Å and all of the Y1–Y2 pairs at 6.45 Å", "energy_meV_per_magnetic_atom": 1.8}, {"order": "another order", "energy_meV_per_magnetic_atom": 2.6}]}, "ground_state": {"method": "r²SCAN", "program": "dft", "energy_above_hull_meV_per_atom": 102}, "notes_on_the_results": {"notes": ["By their coarse meshes of k-points, the list's energies can be several meV off.", "The polarisation is averaged over about 0.1 eV, and is negative since it favours the minority spin.", "The magnetic order is undecided, since the lowest states are too close to rank with confidence. One of them has opposed spins and no net moment, and the values are for another. The pairs that Se bridges at over 140° are Y–Se–Y at 5.66 to 5.73 Å (140 to 144°). DFT often gives a metal weak moments that the real one lacks, so this one's may not be real.", "This is the lowest state found from nine collinear starts. The list's distances and energies, per Y, are from rougher runs with fewer k-points, on the structure relaxed from parallel spins. With the two compared states relaxed and with the full k-points, the best other state of short period lies 4.1 meV per Y higher. An order that turns over less often, as with two layers up and two down, or unevenly, as with one spin in four, lies closer to parallel spins, at +2.1 meV per Y with the full k-points, but isn't counted as the best other state. At least one more order whose period is longer than the shortest in its direction lies closer too, and isn't counted either. The list leaves out further states, from +5.8 up."]}}